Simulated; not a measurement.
{"formula": "La5Ti2O12", "space_group": "C2/m", "property": "phonon spectrum", "method": {"name": "harmonic phonons by finite displacements in r²SCAN", "program": "Our DFT code for the forces and phonopy 4.13 for the interpolation, with our own scripts for the force constants and sums", "known_error": "In our tests of r²SCAN, 11 of 136 crystals with a measured structure had an imaginary mode, and in 7 crystals whose lowest mode was at 20i to 73i cm⁻¹, VASP's lay within 9 cm⁻¹ of it."}, "notes": ["The force constants are from frozen waves at 6 distinct wavevectors, on a superlattice that is at least 12 Å across.", "The electrons are smeared by 0.15 eV, which weakens any anomaly that comes from the Fermi surface.", "The zone's boundary is listed only where a wave doubles the cell.", "The k-points can move a metal's low modes far: in our tests a denser mesh raised one by half in one metal, and made a large imaginary one real in another.", "The spectrum is that of this magnetic state, and weak moments that the real metal lacks could hide an instability.", "The dispersion's lines are in the reciprocal axes of the conventional cell, and run from Γ up to the wave that doubles the primitive cell. A point with * is interpolated, which is least sure for the lowest branches, and can make a real mode imaginary. A mode with * that lies below the lowest calculated one may be the interpolation's own error.", "A negative frequency is an imaginary one.", "Wavevectors q are in the reciprocal axes of the conventional cell.", "The remaining notes are on the crystal's structure and ground state.", "r²SCAN can give a metal moments that are too large, or that the real one lacks, and can choose the wrong order."], "caution": "Some of these results are doubtful; see the notes after them.", "values": {"has_imaginary_modes": true, "most_imaginary_frequency_cm-1": -87, "most_imaginary_at": "q = (1, 0, 0)", "highest_frequency_cm-1": 637, "optical_frequencies_at_gamma_cm-1": [-81, 4, 93, 96, 101, 109, 122, 126, 129, 138, 142, 153, 153, 159, 167, 185, 195, 212, 221, 244, 248, 265, 268, 268, 271, 275, 290, 301, 305, 308, 312, 329, 329, 333, 340, 347, 351, 356, 368, 377, 382, 414, 420, 423, 431, 431, 444, 454, 465, 490, 545, 560, 617, 637], "frequencies_at_zone_boundary_cm-1": {"q = (1, 0, 0)": [-87, 22, 69, 72, 73, 91, 91, 108, 112, 122, 123, 124, 130, 134, 136, 141, 162, 178, 190, 199, 207, 217, 235, 255, 255, 268, 270, 272, 286, 291, 300, 301, 308, 322, 332, 333, 338, 345, 351, 357, 366, 373, 384, 399, 400, 408, 422, 427, 447, 447, 451, 465, 492, 517, 536, 622, 625], "q = (1, 0, 1/2)": [-86, 23, 77, 83, 83, 86, 99, 102, 105, 109, 121, 123, 130, 141, 145, 163, 165, 165, 182, 192, 199, 220, 229, 251, 255, 268, 276, 280, 281, 292, 297, 305, 308, 326, 329, 331, 338, 345, 349, 358, 361, 368, 382, 400, 412, 421, 428, 429, 436, 446, 463, 482, 515, 518, 530, 607, 625], "q = (0, 0, 1/2)": [-80, -24, 61, 65, 68, 70, 89, 109, 110, 118, 126, 129, 133, 134, 146, 150, 169, 170, 190, 199, 212, 228, 234, 258, 262, 269, 270, 275, 280, 285, 293, 309, 312, 318, 323, 329, 329, 342, 343, 347, 356, 366, 367, 391, 408, 417, 424, 425, 430, 432, 449, 493, 522, 524, 543, 617, 634], "q = (1/2, 1/2, 1/2)": [71, 77, 85, 89, 93, 108, 109, 111, 116, 122, 136, 141, 149, 152, 160, 162, 170, 195, 200, 209, 222, 223, 242, 257, 272, 274, 280, 280, 291, 297, 299, 314, 316, 322, 323, 323, 346, 346, 349, 355, 360, 364, 371, 372, 399, 402, 411, 417, 424, 440, 462, 499, 501, 516, 519, 606, 616], "q = (1/2, 1/2, 0)": [76, 77, 79, 81, 86, 105, 106, 107, 114, 117, 122, 151, 152, 155, 157, 165, 177, 197, 198, 203, 219, 225, 244, 254, 271, 283, 285, 291, 293, 296, 304, 310, 312, 316, 329, 331, 338, 346, 347, 350, 354, 357, 363, 369, 396, 411, 411, 418, 437, 442, 461, 464, 502, 506, 543, 606, 626]}, "dispersion_cm-1": {"(ζ, 0, 0)": {"ζ = 0": [-81, 0, 0, 0, 4, 93, 96, 101, 109, 122, 126, 129, 138, 142, 153, 153, 159, 167, 185, 195, 212, 221, 244, 248, 265, 268, 268, 271, 275, 290, 301, 305, 308, 312, 329, 329, 333, 340, 347, 351, 356, 368, 377, 382, 414, 420, 423, 431, 431, 444, 454, 465, 490, 545, 560, 617, 637], "ζ = 1/2*": [-87, 18, 37, 45, 80, 86, 99, 99, 111, 116, 118, 129, 132, 140, 142, 155, 162, 172, 184, 195, 210, 222, 239, 250, 262, 267, 273, 280, 281, 284, 287, 310, 313, 319, 325, 331, 334, 341, 348, 353, 357, 375, 387, 390, 406, 411, 422, 428, 432, 449, 450, 463, 496, 535, 550, 621, 628], "ζ = 2/3*": [-88, 21, 49, 57, 81, 97, 98, 103, 109, 111, 119, 128, 130, 136, 142, 149, 162, 181, 182, 196, 209, 221, 238, 251, 259, 267, 275, 276, 281, 285, 293, 310, 311, 322, 324, 332, 335, 342, 350, 357, 358, 374, 388, 399, 404, 405, 422, 428, 432, 448, 452, 469, 490, 532, 541, 623, 625], "ζ = 1": [-87, 22, 69, 72, 73, 91, 91, 108, 112, 122, 123, 124, 130, 134, 136, 141, 162, 178, 190, 199, 207, 217, 235, 255, 255, 268, 270, 272, 286, 291, 300, 301, 308, 322, 332, 333, 338, 345, 351, 357, 366, 373, 384, 399, 400, 408, 422, 427, 447, 447, 451, 465, 492, 517, 536, 622, 625]}, "(0, ζ, 0)": {"ζ = 0": [-81, 0, 0, 0, 4, 93, 96, 101, 109, 122, 126, 129, 138, 142, 153, 153, 159, 167, 185, 195, 212, 221, 244, 248, 265, 268, 268, 271, 275, 290, 301, 305, 308, 312, 329, 329, 333, 340, 347, 351, 356, 368, 377, 382, 414, 420, 423, 431, 431, 444, 454, 465, 490, 545, 560, 617, 637], "ζ = 1/2*": [70, 76, 81, 81, 91, 95, 107, 111, 112, 117, 128, 144, 147, 155, 164, 170, 175, 197, 201, 203, 219, 224, 245, 259, 269, 279, 284, 291, 293, 301, 306, 307, 313, 321, 324, 328, 334, 347, 350, 351, 352, 354, 363, 375, 395, 400, 409, 423, 428, 460, 463, 482, 482, 504, 542, 602, 629], "ζ = 1": [-87, 22, 69, 72, 73, 91, 91, 108, 112, 122, 123, 124, 130, 134, 136, 141, 162, 178, 190, 199, 207, 217, 235, 255, 255, 268, 270, 272, 286, 291, 300, 301, 308, 322, 332, 333, 338, 345, 351, 357, 366, 373, 384, 399, 400, 408, 422, 427, 447, 447, 451, 465, 492, 517, 536, 622, 625]}, "(0, 0, ζ)": {"ζ = 0": [-81, 0, 0, 0, 4, 93, 96, 101, 109, 122, 126, 129, 138, 142, 153, 153, 159, 167, 185, 195, 212, 221, 244, 248, 265, 268, 268, 271, 275, 290, 301, 305, 308, 312, 329, 329, 333, 340, 347, 351, 356, 368, 377, 382, 414, 420, 423, 431, 431, 444, 454, 465, 490, 545, 560, 617, 637], "ζ = 1/4*": [-81, -21, 34, 39, 61, 88, 92, 95, 112, 117, 124, 131, 135, 145, 150, 152, 162, 166, 192, 193, 212, 227, 235, 254, 266, 268, 269, 273, 276, 288, 295, 308, 311, 312, 322, 331, 336, 342, 345, 347, 356, 367, 377, 386, 407, 418, 424, 426, 430, 444, 452, 473, 500, 544, 551, 617, 636], "ζ = 1/2": [-80, -24, 61, 65, 68, 70, 89, 109, 110, 118, 126, 129, 133, 134, 146, 150, 169, 170, 190, 199, 212, 228, 234, 258, 262, 269, 270, 275, 280, 285, 293, 309, 312, 318, 323, 329, 329, 342, 343, 347, 356, 366, 367, 391, 408, 417, 424, 425, 430, 432, 449, 493, 522, 524, 543, 617, 634]}}, "density_of_states": {"bin_width_cm-1": 40, "percent_of_modes": [1, 4, 11, 10, 7, 6, 8, 11, 13, 6, 8, 5, 3, 3, 0, 3], "percent_imaginary": 0.6}, "mean_frequency_cm-1": null, "zero_point_energy_meV_per_atom": null, "vibrational_entropy_J_per_K_mol_atoms": null, "isochoric_heat_capacity_J_per_K_mol_atoms": null}, "structure": {"cell": {"a": 12.854, "b": 6.072, "c": 7.732, "beta": 107.27}, "sites": [["La", "2a", 0, 0, 0], ["La", "4i", 0.3054, 0, 0.6607], ["La", "4i", 0.3105, 0, 0.1463], ["Ti", "4h", 0, 0.2366, 0.5], ["O", "4i", 0.0016, 0, 0.6699], ["O", "4i", 0.4983, 0, 0.6699], ["O", "8j", 0.1554, 0.2481, 0.0789], ["O", "8j", 0.1567, 0.2635, 0.5775]], "relaxed_in": "r²SCAN", "starting_structure": "a calculated one from the Alexandria database"}, "ground_state": {"method": "r²SCAN", "program": "our DFT code", "energy_above_hull_meV_per_atom": 72, "magnetic_order": "ferromagnetic", "kind_of_order_is_decided_in_this_method": false}, "notes_on_the_results": {"notes": ["The imaginary modes weren't calculated again with more k-points, although too few can make one where the bands are steep.", "There are imaginary modes at 4 of the 6 wavevectors that were calculated. The lowest calculated mode is 87i cm⁻¹ at the zone-boundary point q = (1, 0, 0). It has 71% of its kinetic energy on Ti and 28% on O, and moves the atoms mostly along b. So in r²SCAN the crystal would distort at 0 K, but that functional can invent such a mode in a magnetic metal. In our test it gave a stable ferromagnet (hcp Co) a mode of about 250i cm⁻¹ in two codes, where PBEsol has a real one at 266 cm⁻¹.", "The sums over the modes don't count as values, since they need every mode to be real. With every imaginary mode, which is 0.6% of all, taken as a real one of the same size, the sums over the zone give a mean frequency of 282 cm⁻¹, a zero-point energy of 52.5 meV per atom, and at 298 K an entropy of 23.6 and a heat capacity of 20.9 J/(K·mol of atoms). The lowest gap in the spectrum runs from 560 to 598 cm⁻¹.", "It's calculated as a metal, without LO–TO splitting, so if the real crystal has a gap, the top of each band of modes may be too low.", "The forces are those of its calculated ferromagnetic order at 0 K.", "The remaining notes are on the crystal's structure and ground state.", "The magnetic order is undecided, since the lowest states are too close to rank with confidence.", "The crystal's carriers and moments are those of holes in its anions' p bands. A functional without exact exchange spreads such holes too far, and so can a hybrid on the same symmetric structure. A real crystal would probably trap them, on single anions or in bonds between two, and not be a magnetic metal."]}, "run_times": {"this_property": ["Our DFT code, r²SCAN single point, 150 runs (spin-polarised): from 58 s (19 atoms, 384 k-points) to 10 min (38 atoms, 192 k-points) on 16 vCPUs, summing to 12 h.", "phonopy, phonon spectrum and thermal properties from given force constants (19 atoms): 3 s on 4 vCPUs (Intel Xeon).", "phonopy, phonon density of states from given force constants (19 atoms): 2 s on 4 vCPUs (Intel Xeon).", "phonopy, phonon dispersion from given force constants (19 atoms): 1 s on 4 vCPUs (Intel Xeon).", "Together these used 199 vCPU-hours."]}}